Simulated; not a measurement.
{"property": "capture of carriers at a defect's level", "host": "monoclinic HfO₂", "formula": "HfO2", "space_group": "P2_1/c", "defect": "C on a site of O next to La on a site of Hf", "symbol": "C_O–La_Hf", "level": "(+1/0)", "lies_on": "site 2 of O's 2 kinds (3 Hf at a mean 2.08 Å in the crystal)", "series": ["Capture at the levels of C_O–La_Hf in monoclinic HfO₂", "Capture at the (+1/0) level of C_O in monoclinic HfO₂, alone and with a neighbouring defect", "Capture at the (+1/0) level of La_Hf in monoclinic HfO₂, alone and with a neighbouring defect"], "method": "Every value is calculated by DFT, and not measured, in our plane-wave PAW DFT code. Each is under its method's name: the screened hybrid HSE06; DD-r²SCAN, which is r²SCAN with a share of 1/ε∞ = 0.22 of unscreened exact exchange; the middle-range hybrid HISS; or plain r²SCAN, whose gap is too narrow. The cell has 144 sites, on r²SCAN's lattice, with one mean-value k-point and smooth cutoffs centred on 510 eV (HSE06 and HISS) and 540 eV (DD-r²SCAN and r²SCAN). Each charge's start came from a search of many sites, shapes and spins in r²SCAN and HSE06, on an earlier build. HSE06 relaxed those starts. To find two states that a downhill path joins, one charge's structure is then given the other charge and relaxed. Each method relaxed both states at those spins, and followed each along the line through the minima, with closed shells kept unpolarised. Lower electronic states were searched for at both minima's structures, and not at the other points. The points take a looser SCF tolerance than the default, which moved a test's energy by under 0.2 meV. Where the carrier leaves its orbital on the defect, the difference of the two curves is extended as a straight line. Levels have Kumagai and Oba's correction (Phys. Rev. B 89, 195205), and count from that method's own band edges. The ions beyond the cell are added, as a second vibration that a point charge displaces, to the relaxation energies, Huang–Rhys factors, light, barriers and cross-sections. Cross-sections follow Alkauskas, Yan and Van de Walle (Phys. Rev. B 90, 075202), on each method's anharmonic curves. All take HSE06's electron–phonon coupling with the bands within 26 meV of the edge, uncorrected for the cell's charge, and a point charge's Sommerfeld factor at HSE06's harmonic mean mass. That analysis is by our own code. There is no spin–orbit coupling, dispersion term, vibrational entropy or narrowing of the gap by vibrations.", "lab_check": {"result": "This kind missed most of the marks that were set before it was compared with measurements. Only its levels passed. The figures are HSE06's, mostly for Si, Ge and GaN, and no gate oxide or silicon nitride was checked.", "levels": "Passed in HSE06 and DD-r²SCAN, and missed in the other two. 55 of 57 were found, and missed by 0.13 eV on average (10% of the gap), and by up to 0.67. DD-r²SCAN's missed by 0.13, HISS's by 0.18 and r²SCAN's by 0.28. Differences within a host missed by 0.14 eV, which is 90% of their mean size, though those over 0.2 eV had the right sign in 93% of pairs. The only three in oxides (Ga₂O₃ and ZnO) were all about 0.4 eV too shallow (34 to 71% of their depth). HSE06's gaps of GaN and AlN are 8% too narrow, and the other hybrids' 5 to 16% too wide. Oxides' gaps may be further off.", "relaxation_energies": "Missed. 20 were too large by 0.17 eV on average (53% of the measured mean), as an offset and not a factor, and the other hybrids' were larger still. In GaN about 0.07 eV of that comes from how the measured ones are defined. Changes within a host were good to 28%, and those over 0.1 eV had the right sign in 96% of pairs. Ten phonon energies were 37% too low, largely as they leave out the ions beyond the cell.", "light": "Missed. All 16 energies were too low, by 0.45 eV on average (17%; DD-r²SCAN's missed by 12% and HISS's by 11%) and by up to 1.3 in ZnO, though changes over 0.2 eV within a host all had the right sign. Ten widths in GaN were within 11% on average, but their order was unreliable.", "cross_sections": "Missed badly. 30 of 44 got a value. The 16 that release under three times their relaxation energy were off by a median factor of 10, and by up to 10⁵. The other 14 were off by a median factor of about 6,000, and by up to 10¹⁰ or more, nearly all too low, as were all 7 at attractive centres.", "barriers": "Missed. The cross-sections' own had a value for only 11, which missed by 0.02 eV on average, or as much as their size. Of the 16 classical barriers on the curves, 8 were under 0.1 eV, and the rest were 0.12 to 2.3 eV. So a high barrier or a small cross-section here doesn't show that the real capture is slow."}, "known_error": "A random sample, of 69 levels of 25 defects, was repeated in HSE06 in a cell about twice as large, at one k-point. In gaps over 2 eV the levels moved by 0.3% of the gap on average, the relaxation energies by 1.5% of their mean and the barriers by 5% of theirs. In narrower gaps those were 1.3%, 7% and 27%, the last mostly in a few cases. Cross-sections typically moved under twofold, but at worst by over 10⁵ (in Ge). By the later, fuller set of those repeats, about one in nine distances between the minima, and one in seven Huang–Rhys factors, moved by 10% or more. Searching 26 crossings in all coordinates changed their barriers by about 20% of their mean, and lowered 5 by over 0.1 eV. In a small cell, VASP's HSE06 repeated 172 sums of the two relaxation energies to 0.3% of their mean in the wider gaps, and to 0.5% in the narrower. In one more it ended in another electronic state, and was 55% higher. A barrier that rests on an extended curve is rough. Searching 61 defects again, with three times the random moves, found a lower state at 7 of their 183 stable charges (4%).", "definitions": "Q is the mass-weighted distance along the straight line from the higher charge's minimum (x = 0) to the lower's (x = 1). A charge's relaxation energy is its energy at the other's structure above its own minimum. Its phonon energy is from the cell's curvature along Q about that minimum, and its Huang–Rhys factor counts the phonons in its relaxation. A barrier on the curves is the least classical energy at which the two states meet, with the carrier at its band's edge. Tunnelling or a crossing off the line can make a real activation energy far lower, and a repulsive centre's field adds to it. Marcus's is (released − λ)²/4λ, for the mean relaxation energy λ, where the two are within twofold. A capture is inverted if it releases more than the final charge's relaxation energy. Light's energies are vertical ones, between the level and that band's edge. They're given where they lie in the gap and both charges keep the carrier on the defect, and don't show that it glows. A width is at half height, for a Gaussian. It takes one vibration along the line for all those in the cell, and so is narrower than they would give wherever soft and stiff ones both take part. A cross-section is for direct capture by many phonons alone, into one final structure, and is the coefficient over √(3kT/m), with the density-of-states mass. It leaves out capture through excited or hydrogen-like states, other vibrations, Auger capture and light, so a real one can be far larger. The carrier is taken to be in its band, though many oxides trap holes by themselves. A host's atom between the sites, with an empty site beside it, has sometimes just swung aside by about 1 Å, with its bonds whole. A small v is a vacancy.", "notes_with_values_in_HSE06_unless_they_name_another_method": ["In this host HSE06 traps a hole with no defect, about 0.11 eV from its band's edge. So a defect binds one only by as much as its level is deeper than that.", "Some of these results are doubtful; see the notes after them."], "band_gap_eV": {"HSE06": 5.72, "DD-r²SCAN": 6.58, "HISS": 6.58, "r²SCAN": 4.59}, "level_above_valence_band_eV": {"HSE06": 3.06, "DD-r²SCAN": 3.57, "HISS": 3.72, "r²SCAN": 2.31}, "distance_between_the_minima_u½Å": {"HSE06": 3.41, "DD-r²SCAN": 3.41, "HISS": 3.47, "r²SCAN": 3.33}, "longest_move_of_an_atom_Å": {"HSE06": 0.17, "DD-r²SCAN": 0.17, "HISS": 0.17, "r²SCAN": 0.17}, "part_of_each_relaxation_energy_from_ions_beyond_the_cell_eV": 0.28, "states": [{"charge": 1, "net_spin_μB": 2, "structure_in_HSE06": "One La lies on a 7-fold site of Hf, with 7 O at 2.23 to 3.01 Å and 1 C at 2.66 Å. One C lies between the sites, with 1 O at 1.32 Å, 3 Hf at 2.33 to 2.68 Å and 1 La at 2.66 Å. A 3-fold site of O is empty, 1.86 Å from the La and 1.40 Å from the C. Those two atoms are 2.66 Å apart.", "relaxation_energy_eV": {"HSE06": 1.25, "DD-r²SCAN": 1.29, "HISS": 1.36, "r²SCAN": 1.16}, "phonon_energy_meV": {"HSE06": 26, "DD-r²SCAN": 27, "HISS": 27, "r²SCAN": 25}, "Huang_Rhys_factor": {"HSE06": 41.0, "DD-r²SCAN": 41.0, "HISS": 43.0, "r²SCAN": 38.0}}, {"charge": 0, "net_spin_μB": 1, "structure_in_HSE06": "One La lies on a 7-fold site of Hf, with 7 O at 2.25 to 2.99 Å and 1 C at 2.57 Å. One C lies between the sites, with 1 O at 1.41 Å, 3 Hf at 2.36 to 2.41 Å and 1 La at 2.57 Å. A 3-fold site of O is empty, 1.83 Å from the La and 1.45 Å from the C. Those two atoms are 2.57 Å apart.", "relaxation_energy_eV": {"HSE06": 1.08, "DD-r²SCAN": 1.11, "HISS": 1.16, "r²SCAN": 1.01}, "phonon_energy_meV": {"HSE06": 26, "DD-r²SCAN": 27, "HISS": 27, "r²SCAN": 26}, "Huang_Rhys_factor": {"HSE06": 34.0, "DD-r²SCAN": 34.0, "HISS": 36.0, "r²SCAN": 32.0}}], "electron_capture": {"reaction": "C_O–La_Hf(+1) + e⁻ → C_O–La_Hf(0)", "centre": "attractive", "energy_released_eV": {"HSE06": 2.66, "DD-r²SCAN": 3.01, "HISS": 2.86, "r²SCAN": 2.28}, "Marcus's_barrier_eV": {"HSE06": 0.48, "DD-r²SCAN": 0.68, "HISS": 0.51, "r²SCAN": 0.33}, "emitted_light_eV": {"HSE06": 1.58, "DD-r²SCAN": 1.9, "HISS": 1.7, "r²SCAN": 1.27}, "its_width_at_0_K_eV": {"HSE06": 0.46, "DD-r²SCAN": 0.46, "HISS": 0.47, "r²SCAN": 0.45}, "absorbed_light_that_frees_the_carrier_eV": {"HSE06": 3.91, "DD-r²SCAN": 4.3, "HISS": 4.21, "r²SCAN": 3.44}, "doubts_on_the_cross_section": "An attractive centre often captures much faster through its hydrogen-like states.", "direct_multiphonon_cross_section_at_300_K_cm²": {"HSE06": 7.1e-24, "DD-r²SCAN": "under 1e-24", "HISS": 1.1e-24, "r²SCAN": 1e-21}, "in_HSE06": {"coupling_eV_per_u½Å": 0.0006, "coupling_taken_at": "C_O–La_Hf(0)", "Sommerfeld_factor_at_300_K": 10.0, "coefficient_at_300_K_cm³_per_s": 6.7e-17, "cross_section_cm²": {"150 K": 1.5e-24, "450 K": 4.7e-23}, "its_activation_energy_near_300_K_eV": 0.1}}, "hole_capture": {"reaction": "C_O–La_Hf(0) + h⁺ → C_O–La_Hf(+1)", "centre": "neutral", "energy_released_eV": {"HSE06": 3.06, "DD-r²SCAN": 3.57, "HISS": 3.72, "r²SCAN": 2.31}, "barrier_rests_on_an_extended_curve_in": "r²SCAN", "Marcus's_barrier_eV": {"HSE06": 0.77, "DD-r²SCAN": 1.17, "HISS": 1.21, "r²SCAN": 0.34}, "emitted_light_eV": {"HSE06": 1.81, "DD-r²SCAN": 2.28, "HISS": 2.36, "r²SCAN": 1.15}, "its_width_at_0_K_eV": {"HSE06": 0.53, "DD-r²SCAN": 0.54, "HISS": 0.55, "r²SCAN": 0.51}, "absorbed_light_that_frees_the_carrier_eV": {"HSE06": 4.14, "DD-r²SCAN": 4.68, "HISS": 4.88, "r²SCAN": 3.32}, "direct_multiphonon_cross_section_at_300_K_cm²": {"HSE06": 4.3e-22, "DD-r²SCAN": "under 1e-24", "HISS": "under 1e-24", "r²SCAN": 2.7e-18}, "in_HSE06": {"coupling_eV_per_u½Å": 0.01, "coupling_taken_at": "C_O–La_Hf(+1)", "Sommerfeld_factor_at_300_K": 1.0, "coefficient_at_300_K_cm³_per_s": 2.8e-15, "cross_section_cm²": {"150 K": 2e-23, "450 K": 6.8e-21}, "its_activation_energy_near_300_K_eV": 0.16}}, "agreement_between_methods": {"the_level_lies": {"in the gap's upper half": "HSE06, DD-r²SCAN, HISS and r²SCAN"}, "the_lower_barrier_on_the_curves_is": {"the hole's": "HSE06, DD-r²SCAN and r²SCAN", "the electron's": "HISS"}, "the_electron's_capture_is": {"inverted": "HSE06, DD-r²SCAN, HISS and r²SCAN"}, "the_hole's_capture_is": {"inverted": "HSE06, DD-r²SCAN, HISS and r²SCAN"}, "range_of_λ_among_the_hybrids_as_percent_of_its_mean": 8}, "atoms_in_HSE06": {"orbital_that_takes_the_carrier": "By Löwdin's projections at x = 0.5 and one k-point, which can make like atoms differ, it has 48% on C1 (mostly p), 10% on Hf2 (mostly d), 7% on O1 (mostly p), 6% on Hf3 (mostly d) and 5% on La1 (mostly d), and 2% on the half of the atoms that is furthest from the defect.", "bonds_and_near_distances_that_change_most_Å_from_+1_to_0": ["Hf3–C1 2.680 → 2.405", "Hf4–O1 2.473 → 2.334", "Hf2–O1 2.248 → 2.132", "Hf3–O10 2.057 → 2.163", "La1–C1 2.663 → 2.570", "O1–C1 1.320 → 1.408"], "columns": "atom | place at x = 0, in Å from the defect's middle | move to x = 1, in Å | moments at x = 0 and 1, in μB | Bader charges likewise", "nearest_atoms": ["La1 | 0.97 0.94 0.55 | -0.01 -0.04 -0.04 | 0.12 0.09 | 2.15 2.13", "C1 | -0.36 -0.95 -0.77 | 0.11 0.02 -0.05 | 0.99 0.52 | -0.04 -0.56", "O1 | -0.21 -0.93 -2.08 | -0.04 0.07 -0.14 | 0.29 0.14 | -1.33 -1.29", "Hf1 | -1.84 -1.61 0.91 | 0.05 0.02 -0.06 | 0.12 0.10 | 2.71 2.70", "O2 | -0.13 2.75 1.25 | 0.00 -0.03 0.00 | 0.00 0.00 | -1.35 -1.35", "O3 | 1.93 -0.53 2.01 | 0.01 -0.01 -0.01 | 0.00 0.00 | -1.39 -1.39", "O4 | -0.83 -0.56 2.44 | 0.02 0.00 -0.01 | 0.00 0.00 | -1.40 -1.40", "Hf2 | -1.54 0.86 -1.80 | 0.01 -0.08 0.02 | 0.12 0.03 | 2.67 2.65", "O5 | 0.24 1.72 -1.59 | 0.00 0.04 0.00 | 0.01 0.01 | -1.35 -1.36", "O6 | 2.70 2.24 -0.57 | 0.02 0.00 -0.01 | 0.00 0.00 | -1.40 -1.40", "O7 | 2.28 2.18 2.21 | 0.00 -0.01 -0.01 | 0.01 0.01 | -1.40 -1.40", "O8 | 2.38 -0.59 -0.76 | 0.09 0.03 -0.01 | 0.03 0.01 | -1.38 -1.38", "O9 | -2.90 -0.41 -0.68 | -0.04 -0.03 -0.02 | 0.05 0.01 | -1.41 -1.42", "Hf3 | 1.71 -2.03 -2.09 | -0.14 0.07 0.07 | 0.06 0.01 | 2.74 2.71", "Hf4 | -0.95 -1.57 -4.35 | 0.00 0.02 0.01 | 0.01 0.01 | 2.77 2.77", "O10 | 3.16 -3.08 -3.10 | -0.04 0.03 0.04 | 0.00 0.00 | -1.40 -1.41"]}, "curves_in_HSE06": {"columns": "x | Q in u½Å | the cell's energy in eV above its own minimum, of C_O–La_Hf(+1) | of C_O–La_Hf(0). Brackets mark a point that the curve leaves out, as one charge's electrons are changing their state there or before it, and a dash one that wasn't obtained.", "points": ["-1.70 | -5.79 | 2.596 | (5.006)", "-1.24 | -4.23 | 1.397 | 3.508", "-0.81 | -2.75 | 0.597 | 2.335", "-0.38 | -1.31 | 0.137 | 1.433", "0.00 | 0.00 | 0.000 | 0.797", "0.25 | 0.85 | 0.059 | 0.471", "0.50 | 1.71 | 0.237 | 0.220", "0.75 | 2.56 | 0.537 | 0.057", "1.00 | 3.41 | 0.963 | 0.000", "1.39 | 4.76 | 1.895 | 0.159", "1.76 | 5.99 | 3.035 | 0.621", "2.11 | 7.21 | (4.394) | 1.422", "2.47 | 8.42 | (5.627) | 2.627"]}, "host_crystal": {"primitive_cell_Å": ["5.1136 0.0000 -0.0068", "0.0000 5.1816 0.0000", "-0.8647 0.0000 5.2237"], "supercell_matrix": [[-1, 2, -1], [1, 2, 1], [2, -1, -1]], "nearest_image_Å": 12.4, "means_over_directions_in_r²SCAN": {"optical_permittivity": 4.55, "static_permittivity": 17.6, "mean_longitudinal_optical_phonon_meV": 83}, "masses_of_one_band_and_valley_in_HSE06": {"electron": {"density_of_states": 1.6, "harmonic_mean": 1.3}, "hole": {"density_of_states": 3.1, "harmonic_mean": 2.7}}}, "notes_on_the_results": {"notes_with_values_in_HSE06_unless_they_name_another_method": ["In C_O–La_Hf(+1), C has left its site.", "C_O–La_Hf(+1) is never the lowest charge (a negative U), by at least 0.06 eV: +2 and 0 are equal at 3.07 eV from the valence band's edge, though their lowest states and its own aren't all on one kind of site.", "This C_O–La_Hf(0) lies 0.05 eV above the lowest that was found at that charge, which lies on site 1 of O's 2 kinds (4 Hf at a mean 2.20 Å in the crystal). The level between the two charges' lowest states, which needs a change of site, is at 3.01 eV from the valence band's edge.", "In C_O–La_Hf(0), C has left its site."]}, "run_times": ["HSE06 relaxation and search for lower electronic states in our DFT code, 3 runs (144 atoms): 39 to 41 s each on one H100.", "HSE06 in our DFT code: both charges' relaxations, the points of both curves, and the searches for lower electronic states (144 atoms): 375 s on one H100.", "HSE06 relaxation of the perfect supercell, and band edges in the primitive cell, in our DFT code (144 atoms): 19 s on one H200.", "HSE06 electron–phonon couplings with the band edges in our DFT code (144 atoms): 214 s on one H100.", "DD-r²SCAN in our DFT code: both charges' relaxations, the points of both curves, and the searches for lower electronic states (144 atoms): 362 s on one H100.", "DD-r²SCAN relaxation of the perfect supercell, and band edges in the primitive cell, in our DFT code (144 atoms): 17 s on one H200.", "HISS in our DFT code: both charges' relaxations, the points of both curves, and the searches for lower electronic states (144 atoms): 385 s on one H100.", "HISS relaxation of the perfect supercell, and band edges in the primitive cell, in our DFT code (144 atoms): 49 s on one H200.", "r²SCAN in our DFT code: both charges' relaxations, the points of both curves, and the searches for lower electronic states (144 atoms): 1,998 s on 32 vCPUs (AMD EPYC 9755).", "r²SCAN relaxation of the perfect supercell, and band edges in the primitive cell, in our DFT code (144 atoms): 20 s on 32 vCPUs (AMD EPYC)."]}